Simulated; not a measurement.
{"formula": "NH4SCN", "space_group": "P2_1/c", "property": "orbital make-up of the electronic states", "method": {"name": "r²SCAN+rVV10, with Löwdin's projections of the states", "program": "our DFT code", "known_error": "In our tests on 61 crystals, our DFT code and VASP agreed within 0.05 eV on a centre and 1 point on a share nine times in ten, but another choice of orbitals often changes a share by 10 to 60% of itself, and typically moves a centre by 0.1 eV, or by 0.3 for an early metal's d and 0.7 for a metal's p."}, "notes": ["Our DFT code projects the states on free atoms' orbitals, made orthogonal by Löwdin's method, and our own script averages over energy, so counts and shares are approximate.", "A shell's centre is the mean energy of the middle 80% of its filled states, over all its element's atoms, and its marks are the means around their 10% and 90% points. Its count includes its share of the bonds, so a formally empty shell has one too.", "What a shell has below the lowest energy that is counted, as in the 2s bands of N, O and F, is left out, so its count can be short.", "Energies are from the valence-band top, and states are counted down to −12 eV. A shell may have gaps between its marks, so its centre is a mean and needn't be a level. Weight in a distant band can pull a mark far out, and the centre too.", "The shares of the highest filled and the lowest empty state are means over any states that are degenerate with them. Those within 0.3 eV can differ, since a flatter band nearby can outweigh that state.", "The rest of the states lies in shells that aren't named, such as most elements' outer s, or in no orbital, as between the atoms.", "The remaining notes are on the crystal's structure and ground state.", "A real form can lie above another if it is made at high pressure or temperature. DFT can also misrank two forms, as r²SCAN puts rutile above anatase, and hcp Co above bcc.", "In a crystal of molecules, the gap in r²SCAN+rVV10 was typically 35 to 45% narrower than by G₀W₀ in our tests."], "structure": {"cell": {"a": 4.028, "b": 6.985, "c": 13.074, "beta": 96.66}, "sites": [["C", "4e", 0.069, 0.1694, 0.1136], ["H", "4e", 0.3094, 0.5344, 0.0877], ["H", "4e", 0.3147, 0.736, 0.6292], ["H", "4e", 0.3795, 0.1125, 0.326], ["H", "4e", 0.4027, 0.1896, 0.4487], ["N", "4e", 0.1337, 0.2106, 0.5558], ["N", "4e", 0.4594, 0.6508, 0.1102], ["S", "4e", 0.0214, 0.505, 0.3056]], "relaxed_in": "r²SCAN+rVV10", "starting_structure": "a measured one from the Crystallography Open Database"}, "values": {"filled_shells": {"C 2p": {"electrons_per_atom": 2.1, "centre_eV": -3.74, "lower_mark_eV": -4.7, "upper_mark_eV": -3.4}, "H 1s": {"electrons_per_atom": 0.5, "centre_eV": -8.07, "lower_mark_eV": -8.5, "upper_mark_eV": -7.2}, "N 2p": {"electrons_per_atom": 4.0, "centre_eV": -5.77, "lower_mark_eV": -8.4, "upper_mark_eV": -1.2}, "S 3p": {"electrons_per_atom": 4.4, "centre_eV": -1.83, "lower_mark_eV": -5.8, "upper_mark_eV": -0.2}}, "shares_within_0.3_eV_of_the_valence_band_top_percent": {"S 3p": 71, "N 2p": 27, "H 1s": 1, "the rest": 1}, "shares_within_0.3_eV_of_the_conduction_band_bottom_percent": {"C 2p": 33, "N 2p": 21, "H 1s": 16, "S 3p": 7, "the rest": 23}, "shares_of_the_highest_filled_state_percent": {"S 3p": 74, "N 2p": 24, "H 1s": 1, "the rest": 1}, "shares_of_the_lowest_empty_state_percent": {"C 2p": 34, "N 2p": 21, "H 1s": 15, "S 3p": 7, "the rest": 22}}, "ground_state": {"method": "r²SCAN+rVV10", "program": "our DFT code", "energy_above_hull_meV_per_atom": 55, "magnetic_order": "none"}, "notes_on_the_results": {"notes": ["The remaining notes are on the crystal's structure and ground state.", "Another structure of this formula, a measured one (COD 8103728) in space group Pnma, made of separate CH₄N₂S molecules, lies 35 meV per atom below the crystal."]}, "run_times": {"this_property": ["Our DFT code, r²SCAN+rVV10 single point with density of states (32 atoms, 72 k-points, 560-point k-mesh for the density of states): 69 s on 16 vCPUs (Intel Xeon)."]}}